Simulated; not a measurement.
{"formula": "Ag3S2Br2", "space_group": "C2/m", "property": "optical response and colour of a metal", "method": {"name": "r²SCAN", "program": "dft", "known_error": "In our tests on 21 metals, its reflectance near 633 nm missed the measured one by 4 percentage points in the median, but by 19 to 28 in copper, TiN and AuAl₂, and in an earlier test by 38 in VN."}, "notes": ["The spectrum is that of independent particles, without local fields or spin–orbit coupling. The free electrons' damping isn't calculated, but taken as 0.1 eV. The transitions between bands are smeared by 0.1 eV, and their lifetimes, which would smooth peaks and dips, are left out.", "A reflectance is a flat surface's at normal incidence, and the colour is that of its mirror reflection in daylight. They and ε are means over polarisations. The film is free-standing and has that mean ε, and the sunlight is AM1.5G. The sphere is far smaller than the wavelength, and a value for a range is a mean over photon energy. The dip is the lowest clear local minimum from 390 to 750 nm, and its place is only rough.", "r²SCAN puts the filled d bands of Ag too high, so any transitions from them begin too low, in a true metal by some tenths of an eV.", "The lowest plasmon is taken as the first energy at which ε₁ rises through zero with an ε₂ under 2, or under 5 if that zero is sharp. The strongest peak of energy loss can lie far higher."], "values": {"unscreened_plasma_energy_of_free_electrons_eV": 2.12, "least_unscreened_plasma_energy_over_polarisations_eV": 1.39, "polarisation_of_plasmon_and_onset": "in the direction in which the crystal conducts best", "lowest_plasmon_eV": 1.78, "interband_onset_eV": null, "width_of_clear_window_above_plasmon_eV": 0.0, "reflectance_percent": {"450 nm": 17, "550 nm": 11, "633 nm": 12, "650 nm": 13}, "permittivity_at_633_nm": {"ε1": 2.7, "ε2": 1.3}, "dip_in_reflectance": {"wavelength_nm": 580, "reflectance_percent": 10}, "interband_ε2": {"0.5 eV": 11, "0.75 eV": 6.5, "1 eV": 4.0, "1.25 eV": 4.8, "1.5 eV": 5.6, "2 eV": 1.2, "3 eV": 1.5, "5 eV": 5.4}, "colour_CIELAB": {"L*": 40, "a*": 5, "b*": -12, "C*": 13}, "sunlight_absorbed_by_an_opaque_piece_percent": 75, "daylight_through_a_10_nm_film_percent": 88, "width_of_hyperbolic_range_eV": 0.34, "absorption_of_a_small_sphere_in_water_um2_per_um3": {"400 to 700 nm": 5.8, "700 to 1350 nm": 14}, "mean_interband_ε2_from_800_to_2500_nm": 5.9}, "structure": {"cell": {"a": 14.048, "b": 3.923, "c": 6.109, "beta": 108.4}, "sites": [["Ag", "2a", 0, 0, 0], ["Ag", "4i", 0.3232, 0, 0.3196], ["S", "4i", 0.0573, 0, 0.6507], ["Br", "4i", 0.3293, 0, 0.8031]], "relaxed_in": "r²SCAN", "starting_structure": "a guess, made by putting other elements into another crystal's structure, and relaxing or resizing it with learned potentials"}, "ground_state": {"method": "r²SCAN", "program": "dft", "energy_above_hull_meV_per_atom": 1, "magnetic_order": "none"}, "notes_on_the_results": {"notes": ["The free electrons' plasma energy is 2.12 eV (2.8 along b, 2.0 perpendicular to the bc plane and 1.4 along c). The plasmon is given for light polarised in the direction in which the crystal conducts best. With the transitions between bands, the lowest plasmon lies at 1.78 eV, where that polarisation's ε₁ rises through zero and ε₂, with the free electrons' part, is 1.5.", "Up to 8 eV, the mean ε₂ of the transitions between bands has local peaks of 6.1 at 1.4 eV and 6.7 at 6.0 eV. For light polarised in the direction in which the crystal conducts best, the ε₂ of the transitions between bands is already over 1 at 0.3 eV, the lowest energy that is looked at, so no onset is given. But it falls under 1 higher up. Counting only energies below 5 eV, it stays there longest from 1.91 eV, and that stretch ends at 3.08 eV. It is over 1 at the plasmon, so no clear window, in which it would stay under 1, opens there.", "At 633 nm, by axis, ε is 1.1 + 1.0i along b, 1.2 + 2.2i nearly perpendicular to the bc plane and 6.0 + 0.66i at 8° from c. Depending on the polarisation, the reflectance runs from 4 to 18%, a contrast of 13 points by the unrounded values.", "Between 0.5 and 5 eV, a small sphere of it in water absorbs with its most prominent peak at 1.67 eV, where its cross-section for each volume is 22 μm² per μm³ and ε is −2.1 + 5.1i for the polarisation that absorbs most. By 5 eV that cross-section has risen further, to 29. The sphere's plasmon needs ε₁ near −3.5 and a small ε₂.", "From 0.85 eV to 1.19 eV the crystal is hyperbolic: ε₁ is negative for one polarisation and positive for another, and in both larger in size than ε₂. The loss matters least at 1.04 eV, where ε is −7.2 + 5.1i along b and 3.5 + 1.2i at 33° from c. Its lower end is set by the positive ε₁, and just beyond it ε is 2.1 + 2.2i at 34° from a. Its upper end is set by the negative ε₁, and just beyond it ε is −3.9 + 4.0i along b."]}, "run_times": {"this_property": ["r²SCAN single point with independent-particle optics (7 atoms, 432 k-points, 88 bands, k·p interpolation between the k-points): 2.5 min on 4 vCPUs (Intel Xeon)."]}}